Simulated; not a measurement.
{"formula": "LaFe12O19", "space_group": "Cmcm", "property": "Bader charges", "method": {"name": "r²SCAN+U (U = 2.5 eV on Fe), with Bader's analysis of the density", "program": "our DFT code", "known_error": "In our tests on over 100 crystals, our DFT code's and VASP's mean charges of an element differed by 0.01 e in the median, and by about 0.3 e at most, in perchlorates, where our DFT code's match a calculation with all the electrons."}, "notes": ["Sites are numbered by element in the order of the structure's list, and are given only where an element's atoms differ by 0.05 e or more.", "A Bader charge is not an oxidation state: in a salt it's usually smaller, and in an alloy it also counts how the atoms share the space.", "Our own script averages the atoms' charges, and gives any maximum of the density on a bond between two like atoms of a non-metal or metalloid to those atoms.", "The remaining notes are on the crystal's structure and ground state.", "r²SCAN+U can choose the wrong magnetic order, or give one to a crystal that really has none."], "caution": "Some of these results are doubtful; see the notes after them.", "structure": {"cell": {"a": 5.964, "b": 10.174, "c": 22.879}, "sites": [["La", "4c", 0, 0.359, 0.25], ["Fe", "4a", 0, 0, 0], ["Fe", "4c", 0, 0.0035, 0.25], ["Fe", "8f", 0, 0.1715, 0.1097], ["Fe", "8f", 0, 0.3284, 0.6897], ["Fe", "8f", 0, 0.3338, 0.527], ["Fe", "16h", 0.2485, 0.419, 0.1087], ["O", "4c", 0, 0.8198, 0.25], ["O", "8f", 0, 0.0027, 0.1546], ["O", "8f", 0, 0.154, 0.5553], ["O", "8f", 0, 0.3364, 0.0582], ["O", "8f", 0, 0.4975, 0.1531], ["O", "8g", 0.2159, 0.5802, 0.25], ["O", "16h", 0.2298, 0.0804, 0.0541], ["O", "16h", 0.2357, 0.258, 0.1563]], "relaxed_in": "r²SCAN+U (U = 2.5 eV on Fe)", "starting_structure": "a calculated one from the Materials Project"}, "values": {"mean_charges_e": null}, "ground_state": {"method": "r²SCAN+U", "program": "our DFT code", "energy_above_hull_meV_per_atom": 33, "magnetic_order": "ferrimagnetic"}, "notes_on_the_results": {"notes": ["A run for this analysis departs from the ground state's: a moment differs by 0.19 μB. So one of the two isn't converged, or they are in different states. For that reason its figures, which follow, don't count as the crystal's values.", "Bader charges, in e, as each element's mean: La +2.22, Fe +1.86 and O −1.29.", "Where an element's atoms differ, their charges by site are: Fe1 +1.80, Fe2 +1.82, Fe3 +1.89, Fe4 +1.92, Fe5 +1.75 and Fe6 +1.90.", "The atoms' regions have mean volumes, in Å³, of: La 18.9, Fe 8.1 and O 12.2.", "The remaining notes are on the crystal's structure and ground state.", "The ground state's Fermi level lies about 0.1 eV above a gap of about 1.5 eV, with 2 electrons between them for every 64 atoms.", "The crystal comes out as a metal with its U, which suits insulators: a U favours moments, and an order of charges or orbitals that would open a gap can be missed."]}, "run_times": {"this_property": ["Our DFT code, r²SCAN+U single point with Bader charges (64 atoms, 168 k-points, spin-polarised): 8.4 min on 32 vCPUs (Intel Xeon)."]}}